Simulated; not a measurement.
{"formula": "Ta3Ru", "space_group": "Immm", "property": "plasma frequency and Fermi velocity", "method": {"name": "r²SCAN", "program": "The DFT code and BoltzTraP2 26.3.1", "known_error": "In our tests on 28 metals, its plasma frequencies missed the measured ones by 13% in the median and were mostly too high, most of all in the magnets Fe and FeSn, at 1.7 and 2.6 times the measured."}, "notes": ["BoltzTraP2 interpolated the bands from 454 irreducible k-points. The sums over the Fermi surface are at 300 K, without spin–orbit coupling. The plasma frequency is Drude's, unscreened. All electrons are taken to have one mean free path λ, which isn't calculated. Correlations that make electrons heavier are left out."], "values": {"plasma_frequency_eV": 5.27, "rms_fermi_velocity_1e5_m_per_s": 6.32, "resistivity_times_mean_free_path_1e-16_ohm_m2": 12.1, "lowest_plasma_frequency_eV": 4.71, "highest_plasma_frequency_eV": 5.57, "resistivity_times_mean_free_path_along_best_axis_1e-16_ohm_m2": 10.1, "resistivity_times_mean_free_path_along_worst_axis_1e-16_ohm_m2": 15.0}, "structure": {"cell": {"a": 3.197, "b": 4.536, "c": 9.246}, "sites": [["Ta", "2a", 0, 0, 0], ["Ta", "4j", 0.5, 0, 0.2556], ["Ru", "2c", 0.5, 0.5, 0]], "relaxed_in": "r²SCAN", "starting_structure": "a calculated one from the Alexandria database"}, "ground_state": {"method": "r²SCAN", "program": "dft", "energy_above_hull_meV_per_atom": 29, "magnetic_order": "none"}, "notes_on_the_results": {"notes": ["The plasma frequency is 5.57 eV along b, 5.49 along a and 4.71 along c, with a root mean square of 5.27. On their own k-mesh, these sums have 0.45 states per eV and atom at the Fermi level.", "The resistivity times λ is 10.1 × 10⁻¹⁶ Ω m² along a, 12.1 along b and 15.0 along c, with a harmonic mean of 12.1.", "The remaining notes are on the crystal's structure and ground state.", "The crystal lies 29 meV per atom above another structure of this formula, one from Alexandria in space group P4/mmm."]}, "run_times": {"this_property": ["r²SCAN single point with band energies, 3 runs (4 atoms, 648 k-points): from 16 s (bands at 188 k-points) to 21 s (bands at 454 k-points) on 4 vCPUs (Intel Xeon), summing to 54 s.", "BoltzTraP2, band interpolation and Boltzmann transport, 2 runs (4 atoms): 8 s (4 bands, 188 irreducible k-points) and 9 s (5 bands, 454 irreducible k-points) on 4 vCPUs (AMD EPYC).", "Together these used 4.7 vCPU-minutes."]}}